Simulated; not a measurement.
{"formula": "Ba2MnV2O8(OH)", "space_group": "P2_1/m", "property": "band gap", "method": {"name": "HSE06, without phonons or spin–orbit coupling", "program": "dft", "known_error": "In our tests on 44 magnetic insulators of 3d metals, HSE06 missed the measured gap, mostly an edge of absorption, by 0.7 eV on average, and was usually too wide."}, "notes": ["The least direct gap is taken within one spin.", "Coordinates of k are in the reciprocal axes of the conventional cell.", "The remaining notes are on the crystal's structure and ground state.", "r²SCAN+U can choose the wrong magnetic order, or give one to a crystal that really has none."], "caution": "The crystal's structure or ground state is in some doubt; see the notes after the results.", "values": {"band_gap_eV": 2.4, "gap_type": "indirect, but nearly direct", "valence_top_at": "zone-boundary point k = (0, 0, 0.5)", "conduction_bottom_at": "Γ", "least_direct_gap_eV": 2.42, "least_direct_gap_at": "Γ", "sizes_of_the_largest_moments_within_atomic_spheres_μB": {"Mn": 3.35}}, "structure": {"cell": {"a": 7.884, "b": 6.213, "c": 9.057, "beta": 112.2}, "sites": [["Ba", "2e", 0.2661, 0.25, 0.7584], ["Ba", "2e", 0.6764, 0.25, 0.5895], ["Mn", "2a", 0, 0, 0], ["V", "2e", 0.0489, 0.25, 0.3311], ["V", "2e", 0.4487, 0.25, 0.1736], ["O", "2e", 0.2142, 0.25, 0.0504], ["O", "2e", 0.2686, 0.25, 0.4528], ["O", "2e", 0.5699, 0.25, 0.054], ["O", "2e", 0.8368, 0.25, 0.9389], ["O", "2e", 0.9273, 0.25, 0.4469], ["O", "4f", 0.0059, 0.0132, 0.2145], ["O", "4f", 0.4947, 0.5307, 0.7048], ["H", "2e", 0.7422, 0.25, 0.9877]], "relaxed_in": "r²SCAN+U (U = 1.7 eV on Mn and 1 eV on V)", "starting_structure": "a measured one from the Crystallography Open Database"}, "ground_state": {"method": "r²SCAN+U", "program": "dft", "energy_above_hull_meV_per_atom": 0, "band_gap_eV": 1.0, "magnetic_order": "ferromagnetic", "kind_of_order_is_decided_in_this_method": false}, "notes_on_the_results": {"notes": ["Both edges belong to the majority spin.", "The remaining notes are on the crystal's structure and ground state.", "The magnetic order is undecided, since the lowest states are too close to rank with confidence."]}, "run_times": {"this_property": ["HSE06 single point with band energies (30 atoms, 24 k-points, bands at 5 k-points, spin-polarised): 95 s on 16 vCPUs (AMD EPYC)."]}}